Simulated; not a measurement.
{"reaction": "Zn(iPr)2 → ZnH(iPr) + propene", "what": "β-Hydride elimination from iPr in diisopropylzinc, in the gas", "ligands": {"iPr": "isopropyl"}, "about": "Each species is calculated as one uncharged molecule in vacuum, in its lowest form found, whatever its form in a real solid, liquid or vapour. Molecules are chosen to fill series, and some have never been made.", "series": ["β-Hydride elimination from iPr in M(iPr)2, in the gas", "β-Hydride elimination from X in ZnX2, in the gas", "β-Hydride elimination from iPr in Zn(iPr)Z, in the gas"], "method": {"program": "The DFT code, in Gaussian basis sets, with all electrons and scalar relativity (X2C).", "structures": "Shapes, conformers and spins were searched with the learned potential OrbMol-v2. The lowest few of each spin were then relaxed in PBE0-D3(BJ), which also gave the harmonic vibrations. That used x2c-TZVPPall on C and H, and the energies' basis on other atoms.", "energies": "Single points on those structures, each with a search for lower electronic states, in x2c-TZVPPall (quadruple zeta from K on) with added diffuse functions, and with no counterpoise correction. Open shells are unrestricted, and so is a singlet where that lowers it. Each species has the spin that is lowest in ωB97M-V, which is the main method. ωB97M(2) is a double hybrid.", "CCSD(T)": "On restricted Hartree–Fock orbitals, in x2c-TZVPPall, plus MP2's change on going to x2c-QZVPPall with added diffuse functions. Hf to Hg instead have cc-pwCVTZ-PP and cc-pwCVQZ-PP, with core potentials. The valence is correlated, with any shells just under it, and the rest is frozen. It isn't extrapolated to a complete basis.", "thermal_terms": "An ideal gas at 1 bar, of rigid rotors with PBE0-D3(BJ)'s unscaled harmonic vibrations. The entropy of modes under about 100 cm⁻¹ is damped by Grimme's formula. Only one conformer counts, so entropies and free energies of floppy molecules are rough. All the methods share these terms, and the spin–orbit shift.", "charges_and_bond_orders": "Intrinsic charges and spin populations come from the DFT code's own form of intrinsic atomic orbitals, and bond orders are Wiberg–Mayer indices in similar orbitals.", "spin_orbit_coupling": "Only degenerate radicals' first-order lowering is counted, from their PBE0 orbitals, or for a free atom from the DFT code's built-in PBE atom."}, "check_against_measurements": "This kind of step is unchecked, as the check had no such case. On 16 measured enthalpies of reductive elimination (of H2, CH4, SiH4 or a halogen, mostly from groups 13 and 14), ωB97M-V is off by a mean of 11 kJ/mol (3.7%), and passes the marks that were set beforehand.", "check_of_the_search": "Of 139 random reactions that were searched again, with 2.5 times the effort and other random starts, 0 of 263 species and 2 of 32 saddles came out over 4 kJ/mol lower. The largest fall in a barrier was 41 kJ/mol (13%). The reaction enthalpies moved by a mean of 0.1 kJ/mol (0.04%). That leaves out 1 whose repeat hadn't ended.", "products_less_reactants": {"enthalpy_at_298_K_kJ_per_mol": {"ωB97M-V": 79.0, "PBE0-D3(BJ)": 92.6, "r²SCAN-D4": 85.7, "ωB97M(2)": 85.4, "CCSD(T)": 89.6}, "agreement": "The 5 values agree on its sign. They span 14 kJ/mol, or 17% of ωB97M-V's.", "its_parts_kJ_per_mol": {"ωB97M-V electronic energy": 95.5, "spin–orbit shift": 0.0, "PBE0-D3(BJ) zero-point energy": -17.0, "heating to 298 K": 0.5}, "PBE0-D3(BJ)_entropy_at_298_K_J_per_mol_K": 162, "ωB97M-V_Gibbs_energy_at_1_bar_kJ_per_mol": {"298 K": 31, "500 K": -5, "700 K": -40}, "D3(BJ)_dispersion's_part_of_PBE0's_value_kJ_per_mol": 8.9}, "barrier": {"path": "One step, in the reactant's spin, in which a hydrogen moves from the ligand's β carbon to the centre, through a four-membered ring. No other mechanism was searched, and one may be faster.", "search": "It's the lowest found in 24 tries with the learned potential OrbMol-v2, refined in PBE0-D3(BJ). Only the potential's own saddle, which lies close by, was followed downhill to both sides.", "check_against_measurements": "This reaction counts as unchecked, as the check had too few cases like it. A check on 9 measured activation energies (of β-hydride elimination from alkyls of B, Al and Ga, and of the decay of SiH4, Si2H6 and GeH4) missed its marks, as only 5 gave a saddle in PBE0. With ωB97M-V added for such saddles, 9 of the same cases give one, and ωB97M-V is off by a mean of 10 kJ/mol (6.3%), and most on Si2H6, whose saddle lies under its products. Its changes between like molecules are 83% off, and too few are clear for a verdict.", "from_the_separate_reactants_to_the_saddle_without_tunnelling": {"enthalpy_at_298_K_kJ_per_mol": {"ωB97M-V": 185.7, "PBE0-D3(BJ)": 180.5, "r²SCAN-D4": 167.1, "ωB97M(2)": 187.8, "CCSD(T)": 185.3}, "agreement": "The 5 values agree on its sign. They span 21 kJ/mol, or 11% of ωB97M-V's.", "its_parts_kJ_per_mol": {"ωB97M-V electronic energy": 200.8, "spin–orbit shift": 0.0, "PBE0-D3(BJ) zero-point energy": -14.4, "heating to 298 K": -0.8}, "PBE0-D3(BJ)_entropy_at_298_K_J_per_mol_K": -2, "ωB97M-V_Gibbs_energy_at_1_bar_kJ_per_mol": {"298 K": 186, "500 K": 186, "700 K": 187}, "D3(BJ)_dispersion's_part_of_PBE0's_value_kJ_per_mol": -2.2}, "saddle_in_PBE0-D3(BJ)": {"imaginary_wavenumber_cm⁻¹": 854, "breaking": [{"bond": "C–H", "length_Å": 1.633, "order": 0.45}, {"bond": "Zn–C", "length_Å": 2.093, "order": 0.19}], "forming": [{"bond": "Zn–H", "length_Å": 1.671, "order": 0.15}], "moving_hydrogen's_intrinsic_charge_e": -0.36, "centre's_intrinsic_charge_e": 1.31, "atoms_Å": "Zn 0.000 0.000 0.000; C -0.916 0.657 -2.793; C -0.867 1.272 -1.418; C -1.872 0.972 -0.457; H -1.601 1.191 -3.463; H -1.257 -0.382 -2.759; H 0.066 0.652 -3.271; H -0.400 2.247 -1.332; H -1.503 -0.093 0.723; H -2.704 0.333 -0.737; H -2.138 1.717 0.285; C 2.531 0.019 1.351; C 1.742 -0.813 0.348; C 2.535 -1.015 -0.936; H 3.506 -0.443 1.557; H 2.012 0.124 2.306; H 2.734 1.026 0.973; H 1.542 -1.791 0.795; H 2.738 -0.064 -1.436; H 2.013 -1.654 -1.652; H 3.505 -1.484 -0.727"}}, "rates": {"method": "Transition-state theory for this one path, with no tunnelling or recrossing. It's capped where the step or its reverse would outrun the collisions of hard spheres 5 Å across. It's the forward rate alone, in the high-pressure limit, so a small molecule at a reactor's pressure can be far slower, and a surface far faster. The rates aren't checked against measurements, and an error of 10 kJ/mol changes one 8-fold at 300 °C. The methods share their entropies, whose error can be tenfold too, and isn't in the spread.", "200 °C": {"log10_of_the_rate_per_s": {"ωB97M-V": -7.6, "PBE0-D3(BJ)": -7.0, "r²SCAN-D4": -5.5, "ωB97M(2)": -7.8, "CCSD(T)": -7.5}, "spread_across_methods_in_powers_of_ten": 2.3, "in_ωB97M-V": {"set_by": "the saddle", "ΔH_kJ_per_mol": 186, "log10_of_the_prefactor_of_exp(−ΔH/RT)_per_s": 12.9}}, "300 °C": {"log10_of_the_rate_per_s": {"ωB97M-V": -3.9, "PBE0-D3(BJ)": -3.4, "r²SCAN-D4": -2.2, "ωB97M(2)": -4.1, "CCSD(T)": -3.9}, "spread_across_methods_in_powers_of_ten": 1.9, "in_ωB97M-V": {"set_by": "the saddle", "ΔH_kJ_per_mol": 185, "log10_of_the_prefactor_of_exp(−ΔH/RT)_per_s": 13.0}}, "400 °C": {"log10_of_the_rate_per_s": {"ωB97M-V": -1.3, "PBE0-D3(BJ)": -0.9, "r²SCAN-D4": 0.1, "ωB97M(2)": -1.5, "CCSD(T)": -1.3}, "spread_across_methods_in_powers_of_ten": 1.6, "in_ωB97M-V": {"set_by": "the saddle", "ΔH_kJ_per_mol": 185, "log10_of_the_prefactor_of_exp(−ΔH/RT)_per_s": 13.1}}}, "species": [{"species": "Zn(iPr)2", "name": "diisopropylzinc", "formula": "C6H14Zn", "spin": "singlet", "starts_relaxed": {"by the learned potential": 32, "by DFT, until clearly higher": 3}, "in_PBE0-D3(BJ)": {"bonds_to_the_centre": [{"ligand": "iPr", "count": 2, "distances_Å": {"Zn–C": 1.955}, "bond_order": 0.52, "relaxed_force_constant_N_per_m": 205, "ligand's_intrinsic_charge_e": -0.56}], "angles_degrees": {"C–Zn–C": [180]}, "centre's_charge_e": {"intrinsic": 1.12, "Bader": 0.79}, "dipole_moment_D": 0.3, "highest_filled_level_eV": -6.17, "orbital_gap_eV": 5.81, "zero_point_energy_kJ_per_mol": 485.9, "entropy_at_298_K_J_per_mol_K": 429, "strongest_harmonic_infrared_bands_[cm⁻¹,km/mol]": [[553, 29], [3002, 271], [3011, 36], [3067, 134], [3098, 134]], "atoms_Å": "Zn 0.000 0.000 0.000; C -1.048 1.700 -2.101; C -1.489 0.937 -0.854; C -2.650 0.000 -1.178; H -1.888 2.248 -2.547; H -0.666 1.027 -2.874; H -0.263 2.430 -1.889; H -1.843 1.670 -0.119; H -2.361 -0.771 -1.899; H -3.489 0.550 -1.626; H -3.035 -0.511 -0.293; C 2.189 -1.896 -0.121; C 1.487 -0.946 0.846; C 1.055 -1.684 2.111; H 3.040 -2.395 0.362; H 2.574 -1.384 -1.006; H 1.518 -2.687 -0.469; H 2.207 -0.171 1.138; H 0.319 -2.463 1.893; H 0.611 -1.017 2.854; H 1.908 -2.182 2.589"}}, {"species": "ZnH(iPr)", "name": "hydrido(isopropyl)zinc", "formula": "C3H8Zn", "spin": "singlet", "starts_relaxed": {"by the learned potential": 24, "by DFT, until clearly higher": 1}, "in_PBE0-D3(BJ)": {"bonds_to_the_centre": [{"ligand": "H", "count": 1, "distances_Å": {"Zn–H": 1.531}, "bond_order": 0.53, "relaxed_force_constant_N_per_m": 214, "ligand's_intrinsic_charge_e": -0.52}, {"ligand": "iPr", "count": 1, "distances_Å": {"Zn–C": 1.952}, "bond_order": 0.49, "relaxed_force_constant_N_per_m": 210, "ligand's_intrinsic_charge_e": -0.55}], "angles_degrees": {"C–Zn–H": [180]}, "centre's_charge_e": {"intrinsic": 1.07, "Bader": 0.76}, "dipole_moment_D": 0.57, "highest_filled_level_eV": -6.77, "orbital_gap_eV": 6.29, "zero_point_energy_kJ_per_mol": 259.5, "entropy_at_298_K_J_per_mol_K": 327, "strongest_harmonic_infrared_bands_[cm⁻¹,km/mol]": [[489, 67], [1916, 292], [3006, 128], [3070, 65], [3100, 66]], "atoms_Å": "Zn 0.000 0.000 0.000; H -0.087 0.522 -1.436; C 0.557 0.422 2.811; C 0.117 -0.664 1.832; C 1.017 -1.891 1.944; H 0.581 0.039 3.838; H -0.109 1.289 2.804; H 1.565 0.785 2.587; H -0.902 -0.968 2.103; H 0.688 -2.714 1.305; H 2.051 -1.661 1.671; H 1.041 -2.269 2.974"}}, {"species": "propene", "name": "propene", "formula": "C3H6", "smiles": "C=CC", "spin": "singlet"}], "run_times": ["search over shapes, conformers and spins, with the learned potential OrbMol-v2, 3 runs (9 to 21 atoms): 18 to 79 s each on 4 vCPUs (AMD EPYC).", "PBE0-D3(BJ) relaxations and vibrations, in the DFT code (21 atoms): 136 s on 8 vCPUs (AMD EPYC).", "single points in four functionals, with PBE0's charges and bond orders, in the DFT code, 2 runs (21 atoms): 81 to 87 s each on 8 vCPUs (AMD EPYC).", "PBE0-D3(BJ) relaxations and vibrations, in the DFT code, 2 runs (9 to 12 atoms): 12 to 44 s each on 4 vCPUs (AMD EPYC).", "single points in four functionals, with PBE0's charges and bond orders, in the DFT code, 2 runs (9 to 12 atoms): 27 to 69 s each on 4 vCPUs (AMD EPYC).", "CCSD(T) in a triple-zeta basis, and MP2 in a quadruple-zeta one, in the DFT code, 3 runs (12 to 21 atoms): 49 to 655 s each on 16 vCPUs (AMD EPYC).", "CCSD(T) in a triple-zeta basis, and MP2 in a quadruple-zeta one, in the DFT code (9 atoms): 7 s on 8 vCPUs (AMD EPYC).", "search for the saddle point, with the learned potential OrbMol-v2 (21 atoms): 489 s on 4 vCPUs (AMD EPYC).", "PBE0-D3(BJ) saddle search and vibrations, in the DFT code (21 atoms): 80 s on 8 vCPUs (AMD EPYC)."]}